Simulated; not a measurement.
{"formula": "Tl5YTe4", "space_group": "C2/m", "property": "Bader charges", "method": {"name": "r²SCAN+rVV10, with Bader's analysis of the density", "program": "our DFT code", "known_error": "In our tests on over 100 crystals, our DFT code's and VASP's mean charges of an element differed by 0.01 e in the median, and by about 0.3 e at most, in perchlorates, where our DFT code's match a calculation with all the electrons."}, "notes": ["Sites are numbered by element in the order of the structure's list, and are given only where an element's atoms differ by 0.05 e or more.", "A Bader charge is not an oxidation state: in a salt it's usually smaller, and in an alloy it also counts how the atoms share the space.", "Our own script averages the atoms' charges, and gives any maximum of the density on a bond between two like atoms of a non-metal or metalloid to those atoms.", "The values leave out spin–orbit coupling.", "The remaining notes are on the crystal's structure and ground state.", "With spin–orbit coupling a gap in r²SCAN+rVV10 is usually too narrow, so it needn't be nearer the real one than the gap without."], "caution": "The crystal's structure or ground state is in some doubt; see the notes after the results.", "structure": {"cell": {"a": 18.61, "b": 4.571, "c": 8.895, "beta": 114.66}, "sites": [["Tl", "2a", 0, 0, 0], ["Tl", "4i", 0.2742, 0, 0.3847], ["Tl", "4i", 0.3584, 0, 0.9928], ["Y", "2c", 0, 0, 0.5], ["Te", "4i", 0.165, 0, 0.7853], ["Te", "4i", 0.4475, 0, 0.6725]], "relaxed_in": "r²SCAN+rVV10", "starting_structure": "a calculated one from the Alexandria database"}, "values": {"mean_charges_e": {"Tl": 0.39, "Y": 1.86, "Te": -0.96}, "charges_of_unlike_sites_e": {"Tl1": 0.47, "Tl2": 0.37, "Tl3": 0.38, "Te1": -0.85, "Te2": -1.06}, "mean_basin_volumes_Å3": {"Tl": 31.7, "Y": 16.9, "Te": 42.2}}, "ground_state": {"method": "r²SCAN+rVV10", "program": "our DFT code", "energy_above_hull_meV_per_atom": 46, "magnetic_order": "none"}, "notes_on_the_results": {"notes": ["The remaining notes are on the crystal's structure and ground state.", "In r²SCAN+rVV10, a gap as narrow as this crystal's is often half the real one, or less."]}, "run_times": {"this_property": ["Our DFT code, r²SCAN+rVV10 single point with Bader charges (10 atoms, 135 k-points): 15 s on 16 vCPUs (Intel Xeon)."]}}